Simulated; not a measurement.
{"formula": "Sc2Ru5B2Sb", "space_group": "P4/mbm", "property": "Bader charges", "method": {"name": "r²SCAN, with Bader's analysis of the density", "program": "our DFT code", "known_error": "In our tests on over 100 crystals, our DFT code's and VASP's mean charges of an element differed by 0.01 e in the median, and by about 0.3 e at most, in perchlorates, where our DFT code's match a calculation with all the electrons."}, "notes": ["Sites are numbered by element in the order of the structure's list, and are given only where an element's atoms differ by 0.05 e or more.", "A Bader charge is not an oxidation state: in a salt it's usually smaller, and in an alloy it also counts how the atoms share the space.", "Our own script averages the atoms' charges, and gives any maximum of the density on a bond between two like atoms of a non-metal or metalloid to those atoms.", "Electrons between the atoms, as in an electride, count as an atom's unless the density has a maximum there.", "The values leave out spin–orbit coupling."], "structure": {"cell": {"a": 9.462, "c": 3.059}, "sites": [["Sc", "4g", 0.1738, 0.6738, 0], ["Ru", "2c", 0, 0.5, 0.5], ["Ru", "8j", 0.0724, 0.2196, 0.5], ["B", "4g", 0.3792, 0.8792, 0], ["Sb", "2a", 0, 0, 0]], "relaxed_in": "r²SCAN", "starting_structure": "a calculated one from the Alexandria database"}, "values": {"mean_charges_e": {"Sc": 1.61, "Ru": -0.56, "B": -0.32, "Sb": 0.23}, "charges_of_unlike_sites_e": {"Ru1": -0.47, "Ru2": -0.58}, "mean_basin_volumes_Å3": {"Sc": 10.0, "Ru": 16.9, "B": 7.9, "Sb": 16.8}}, "ground_state": {"method": "r²SCAN", "program": "our DFT code", "energy_above_hull_meV_per_atom": 33, "magnetic_order": "none"}, "run_times": {"this_property": ["Our DFT code, r²SCAN single point with Bader charges (20 atoms, 324 k-points): 23 s on 16 vCPUs (AMD EPYC)."]}}